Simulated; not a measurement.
{"formula": "Nb2Si", "space_group": "Pnma", "property": "surface energy and work function", "of": {"face": "(1 0 0)", "terminations": ["Nb, with Nb at 0.58 Å beneath it as cut", "Nb, with 2 Si at 0.75 Å beneath it as cut"]}, "method": {"name": "r²SCAN on a slab", "program": "dft", "known_error": "In our r²SCAN tests, work functions were 0.2 eV too low on average and up to 0.7 (37 faces of 16 crystals), and five elements' mean surface energies within 21% of measurement; compounds' are untested."}, "notes": ["The surface stress is rough: in our test on one face of a metal, it went from 0.8 to 1.9 N/m with the mesh and the thickness.", "The cut breaks 27.3 Nb–Nb (2.77 to 3.35 Å) and 23.9 Nb–Si (2.65 to 2.95 Å) bonds per nm², for the two new faces together.", "The slab's two sides differ, so its energy and stress are their means, and any pair of numbers is in the order of the terminations.", "The slab is bare and stoichiometric. A learned potential (PET-OMat) chose its cut and starting positions, from which r²SCAN relaxed it, with its middle held. A reconstruction may have been missed, and no other thickness was tried."], "structure": {"cell": {"a": 6.756, "b": 3.504, "c": 8.362}, "sites": [["Nb", "4c", 0.0428, 0.25, 0.1702], ["Nb", "4c", 0.1383, 0.25, 0.5625], ["Si", "4c", 0.2487, 0.25, 0.8596]], "relaxed_in": "r²SCAN", "starting_structure": "a calculated one from the Open Quantum Materials Database", "slab": {"atoms": 24, "thickness_A": 13.5, "surface_cell": {"a": 3.5, "b": 8.36, "gamma": 90.0}}}, "values": {"mean_surface_energy_J_per_m2": 2.85, "work_function_eV": [4.11, 3.56], "mean_tensile_surface_stress_averaged_over_directions_N_per_m": 2.4, "outer_atoms_move_out_from_slab_middle_A": [{"Nb": -0.27}, {"Nb": -0.14}]}, "ground_state": {"method": "r²SCAN", "program": "dft", "energy_above_hull_meV_per_atom": 10, "magnetic_order": "none"}, "notes_on_the_results": {"notes": ["Another cut of this face gives 2.69 J/m²."]}, "run_times": {"this_property": ["The learned potential PET-OMat, first guess at the structure, which DFT may not use (12 atoms): 14 s on 4 vCPUs (AMD EPYC).", "The learned potential PET-OMat, screening and relaxations of candidate slabs, 3 runs (at most 112 atoms): from 31 s (1 face) to 3.1 min (14 faces) on 16 vCPUs (AMD EPYC), summing to 4.3 min.", "r²SCAN relaxation in a fixed cell, 4 runs (cell with vacuum): from 19 s (24 atoms, 55 k-points, 6 steps) to 77 s (60 atoms, 20 k-points, 6 steps) on 16 vCPUs (AMD EPYC), summing to 2.8 min.", "r²SCAN single point, 7 runs: from 15 s (12 atoms, 1,120 k-points) to 70 s (60 atoms, 42 k-points, cell with vacuum) on 16 vCPUs (AMD EPYC), summing to 3.5 min.", "Together these used 2.8 vCPU-hours.", "These runs were for 4 cuts of its faces together."]}}